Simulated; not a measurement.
{"formula": "KCeMnWO6", "space_group": "R3m", "property": "magnetic ordering temperature, exchange couplings and magnons", "method": {"name": "r²SCAN+U (U = 1 eV on Ce, 1.7 eV on Mn and 3 eV on W) fit to collinear orders' energies, with a classical Monte Carlo", "program": "The DFT code and UppASD 6.0.2", "known_error": "On oxides and fluorides with a U it was mostly too low, and came within a quarter of the measured ordering temperature for 7 of 9 in our first test but only 1 of 11 in a second, where it gave 0.1 to 2 times the measured one, and it was far too high for a ferromagnetic iodide."}, "notes": ["The couplings are from the energies of collinear orders, with the relaxed crystal held. 28 runs were made, in cells of up to 40 atoms. The k-meshes have 16 to 32 points.", "The Curie–Weiss temperature is much rougher than an ordering temperature, and can have the wrong sign where couplings compete.", "With a U the couplings and magnons may still be too strong. Classical spins order too low, which can hide that in the temperature.", "The remaining notes are on the crystal's structure and ground state.", "An order of f orbitals can distort a crystal far more here than it really does.", "In our tests on oxides, the gap in r²SCAN with a U missed measured ones by 0.5 eV on average, and was about as often too wide as too narrow.", "r²SCAN+U can choose the wrong magnetic order, or give one to a crystal that really has none."], "caution": "Some of these results are doubtful; see the notes after them.", "structure": {"cell": {"a": 5.742, "c": 13.903}, "sites": [["K", "3a", 0, 0, 0], ["Ce", "3a", 0, 0, 0.4758], ["Mn", "3a", 0, 0, 0.7492], ["W", "3a", 0, 0, 0.2499], ["O", "9b", 0.1503, 0.8497, 0.3442], ["O", "9b", 0.1742, 0.8258, 0.8464]], "relaxed_in": "r²SCAN+U (U = 1 eV on Ce, 1.7 eV on Mn and 3 eV on W)", "starting_structure": "a calculated one from the Alexandria database"}, "values": {"neel_temperature_K": null}, "ground_state": {"method": "r²SCAN+U", "program": "dft", "energy_above_hull_meV_per_atom": 71, "magnetic_order": "antiferromagnetic"}, "notes_on_the_results": {"notes": ["The fit is too poor for any of the figures below to be given as a value. Such a misfit comes from couplings of more than two spins, from orbitals that are filled differently in different orders, or from longer couplings than could be fitted.", "They are fitted to E = −Σ J e·e over pairs of unit vectors, so a positive J favours parallel spins. There are 7 couplings, out to 5.7 Å, which take in those of longer bonds. Of the couplings, 6 are too small to tell from none, and taken as none. The fit misses the energies by 2.0 meV per spin, where those energies span 7.2 meV per spin. The spins are Ce 1.0 and Mn 5.0 μB, by the orders' net moments. Spin–orbit coupling is left out, and the functional describes the f moments of Ce badly, so what follows may be far from the truth.", "The chief couplings in meV, each with the first atom's number of such neighbours and how their spins lie: Mn–Mn −2.37 (2 at 5.70 Å, opposed).", "All of one atom's couplings add up to: Ce 0.00, Mn +4.75 meV. In such a sum each counts as positive where it favours this order. In the model, parallel spins lie 2.4 meV per spin above this order, with the structure held.", "In the model this order is stable against every small turn, so no spiral, canting or other order lies lower.", "In a classical Monte Carlo (UppASD) it orders at 0.58 K, against 18 K in mean field. Its couplings of over a twentieth of the strongest join the spins only into chains. The Monte Carlo's figure then rests on what little holds the order together, and on the shape of the sample that was simulated, so it isn't given as a value. Whether and where the real crystal orders would also depend on quantum fluctuations and on the anisotropy, which is left out. The Curie–Weiss temperature is −18 K for these classical spins.", "Magnons, by UppASD's linear spin-wave theory without anisotropy: their band is 1.9 meV wide, and a softer mode lies below the long waves, so no speed is given for them.", "With the same couplings, quantum spins that all had one S would have mean-field and Curie–Weiss temperatures (S + 1)/S times as large as these classical ones. But the model's moments differ in size, and if the real spins do too, no such factor holds.", "The remaining notes are on the crystal's structure and ground state.", "The crystal's relaxation began in space group F-43m with 10 atoms in the primitive cell, and didn't keep that symmetry.", "Another structure of this formula, one from the Materials Project in space group Cm, lies 41 meV per atom below the crystal.", "In rougher runs, whose k-points may differ, another magnetic order lies only 1.1 meV per Ce or Mn atom above the one that is given, and has a gap in r²SCAN+U that is about 0.3 eV narrower."]}, "run_times": {"this_property": ["r²SCAN+U single point, 6 runs (20 atoms, 32 k-points, spin-polarised): 80 to 95 s each on 4 vCPUs (Intel Xeon), summing to 9.0 min.", "r²SCAN+U single point, 22 runs (40 atoms, 16 k-points, spin-polarised): 57 s to 3.1 min each on 16 vCPUs, summing to 35 min.", "UppASD, classical Heisenberg Monte Carlo temperature scan with the model's ground state and spin waves (4 spins and 2 couplings per cell, supercells of some thousands of spins): 15 s on 16 vCPUs (AMD EPYC).", "Together these used 9.9 vCPU-hours."]}}